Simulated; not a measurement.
{"formula": "CaCu3Ga2Ru2O12", "space_group": "C2/m", "property": "electric field gradients and quadrupole couplings", "method": {"name": "r²SCAN+U (U = 3 eV on Cu)", "program": "dft", "known_error": "In our tests on 74 crystals, none a known magnet or with a U, 83 quadrupole couplings lay typically 10% from the measured ones, but small ones can be far off, and in four salts with nearly degenerate d orbitals Fe's Mössbauer splittings were mostly 1.6 to 3 times too large."}, "notes": ["The gradients are for atoms at rest. Vzz is the tensor's principal value of largest size. A coupling is the size of eQVzz/h, for the isotope's tabulated quadrupole moment Q (Stone, IAEA, INDC(NDS)-0833, 2021). A site's number counts its element's sites in the structure's order.", "The gradients are those of the magnetic state, whose order, uneven filling of the orbitals or slight distortion can give a site a gradient or an asymmetry that the structure's symmetry forbids. Where it makes a site's atoms differ, the largest is given. An NQR line leaves out the hyperfine field of that order, which would split it.", "The remaining notes are on the crystal's structure and ground state.", "r²SCAN+U can choose the wrong magnetic order, or give one to a crystal that really has none.", "Where Cu is beyond divalent, the gap and the moments can be false: r²SCAN with a U gave both to LaCuO₃, whose films are paramagnetic metals (Wang et al., arXiv:2504.07369, 2025)."], "caution": "Some of these results are doubtful; see the notes after them.", "values": {"sites": {"Ca": {"Vzz_1e21_V_per_m2": -0.73, "asymmetry": 0.92, "isotope": "43Ca", "quadrupole_coupling_size_MHz": 0.72, "highest_NQR_line_MHz": 0.14}, "Cu1": {"Vzz_1e21_V_per_m2": -9.46, "asymmetry": 0.2, "Vzz_axis": "at 90° to its shortest bond (to O)", "isotope": "63Cu", "quadrupole_coupling_size_MHz": 50.3, "highest_NQR_line_MHz": 25.3}, "Cu2": {"Vzz_1e21_V_per_m2": -10.0, "asymmetry": 0.23, "Vzz_axis": "along b", "isotope": "63Cu", "quadrupole_coupling_size_MHz": 53.2, "highest_NQR_line_MHz": 26.8}, "Cu3": {"Vzz_1e21_V_per_m2": -9.27, "asymmetry": 0.19, "Vzz_axis": "at 88° to its shortest bond (to O)", "isotope": "63Cu", "quadrupole_coupling_size_MHz": 49.3, "highest_NQR_line_MHz": 24.8}, "Ga": {"Vzz_1e21_V_per_m2": -4.96, "asymmetry": 0.23, "isotope": "69Ga", "quadrupole_coupling_size_MHz": 20.5, "highest_NQR_line_MHz": 10.4}, "Ru": {"Vzz_1e21_V_per_m2": 4.62, "asymmetry": 0.2, "isotope": "101Ru", "quadrupole_coupling_size_MHz": 51.4, "highest_NQR_line_MHz": 15.3}, "O1": {"Vzz_1e21_V_per_m2": -8.1, "asymmetry": 0.34, "isotope": "17O", "quadrupole_coupling_size_MHz": 5.01, "highest_NQR_line_MHz": 1.47}, "O2": {"Vzz_1e21_V_per_m2": -8.63, "asymmetry": 0.76, "isotope": "17O", "quadrupole_coupling_size_MHz": 5.34, "highest_NQR_line_MHz": 1.47}, "O3": {"Vzz_1e21_V_per_m2": -7.85, "asymmetry": 0.37, "isotope": "17O", "quadrupole_coupling_size_MHz": 4.86, "highest_NQR_line_MHz": 1.42}, "O4": {"Vzz_1e21_V_per_m2": -7.09, "asymmetry": 0.6, "isotope": "17O", "quadrupole_coupling_size_MHz": 4.39, "highest_NQR_line_MHz": 1.24}}}, "structure": {"cell": {"a": 10.446, "b": 7.327, "c": 7.401, "beta": 134.79}, "sites": [["Ca", "2a", 0, 0, 0], ["Cu", "2b", 0, 0.5, 0], ["Cu", "2c", 0, 0, 0.5], ["Cu", "2d", 0, 0.5, 0.5], ["Ga", "4f", 0.25, 0.25, 0.5], ["Ru", "4e", 0.25, 0.25, 0], ["O", "4i", 0.1771, 0, 0.4813], ["O", "4i", 0.1748, 0, 0.8708], ["O", "8j", 0.0047, 0.3056, 0.8284], ["O", "8j", 0.194, 0.3223, 0.6984]], "relaxed_in": "r²SCAN+U (U = 3 eV on Cu)", "starting_structure": "a calculated one from the Materials Project"}, "ground_state": {"method": "r²SCAN+U", "program": "dft", "energy_above_hull_meV_per_atom": 11, "magnetic_order": "ferrimagnetic"}, "notes_on_the_results": {"notes": ["By Löwdin's projections, Cu1's d orbitals hold 9.29 electrons, and dxy + dx²−y² − (dxz + dyz)/2 − dz² is −0.62, with z along the axis of Vzz; Cu2's d orbitals hold 9.29 electrons, and dxy + dx²−y² − (dxz + dyz)/2 − dz² is −0.63, with z along the axis of Vzz; Cu3's d orbitals hold 9.30 electrons, and dxy + dx²−y² − (dxz + dyz)/2 − dz² is −0.61, with z along the axis of Vzz. These counts move charge from anions to cations, so they compare only between sites with like neighbours, and to about 0.03 electron. A positive imbalance makes Vzz more positive, but uneven p orbitals, which aren't counted, often outweigh it.", "Where the asymmetry is near 1, Vzz's sign and axis say little.", "The remaining notes are on the crystal's structure and ground state.", "Another structure of this formula, one from the Materials Project in space group Pn-3, lies 11 meV per atom below the crystal.", "The electrons with a U may settle in several states, and this is the lowest that a search found in this cell.", "The crystal has moments on Ru, which has no U, and in our tests on such compounds the gap in r²SCAN+U was typically a third of HSE06's.", "The ground state leaves out spin–orbit coupling, which is strong on Ru, and can change or remove the moments, and with them the order and any gap."]}, "run_times": {"this_property": ["r²SCAN+U single point with electric field gradients (20 atoms, 192 k-points, spin-polarised): 32 s on 16 vCPUs (AMD EPYC).", "r²SCAN+U single point (20 atoms, 192 k-points, spin-polarised): 41 s on 16 vCPUs (AMD EPYC).", "Together these used 19 vCPU-minutes."]}}